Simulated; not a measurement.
{"formula": "Ba3Ti2S7", "space_group": "Cmmm", "property": "spin–orbit splittings at the band edges", "method": {"name": "r²SCAN with spin–orbit coupling", "program": "dft", "known_error": "In our tests on 11 semiconductors with no atom heavier than tellurium, r²SCAN's split-off energies were typically 5% under the measured ones (in Carrier and Wei, arXiv:cond-mat/0403409), while its gaps are usually too narrow, and its spin splittings have had only one test against measurement (Sakano et al., arXiv:1205.3005)."}, "notes": ["The bands, and so the gap, were made self-consistent with spin–orbit coupling, with no atom moved.", "The crystal has an inversion, which with time reversal keeps every level twofold, so no band's spins are split.", "Coordinates of k are in the reciprocal axes of the conventional cell."], "caution": "The crystal's structure or ground state is in some doubt; see the notes after the results.", "values": {"r²SCAN_gap_without_the_coupling_eV": 0.14, "r²SCAN_gap_with_the_coupling_eV": 0.13, "valence_top_at": "Γ", "conduction_bottom_at": "zone-boundary point k = (0, 1, 0)", "valence_spin_splitting_meV": 0, "valence_spin_splitting_coefficient_α_eV_Å": 0, "conduction_spin_splitting_meV": 0, "conduction_spin_splitting_coefficient_α_eV_Å": 0}, "structure": {"cell": {"a": 4.858, "b": 24.944, "c": 4.679}, "sites": [["Ba", "2a", 0, 0, 0], ["Ba", "4i", 0, 0.1822, 0], ["Ti", "4j", 0, 0.3991, 0.5], ["S", "2c", 0.5, 0, 0.5], ["S", "4i", 0, 0.4021, 0], ["S", "4j", 0, 0.0956, 0.5], ["S", "4j", 0, 0.3028, 0.5]], "relaxed_in": "r²SCAN+rVV10", "starting_structure": "a calculated one from the Alexandria database"}, "ground_state": {"method": "r²SCAN+rVV10", "program": "dft", "energy_above_hull_meV_per_atom": 79, "magnetic_order": "none"}, "notes_on_the_results": {"notes": ["Without the coupling, neither edge is a threefold level that lies clear of the other bands, so no split-off energy is given.", "The remaining notes are on the crystal's structure and ground state.", "Another structure of this formula, one built by analogy with a form of Ba₃Zr₂S₇, in space group I4/mmm, lies 54 meV per atom below the crystal.", "In r²SCAN+rVV10, a gap as narrow as this crystal's is often half the real one, or less."]}, "run_times": {"this_property": ["r²SCAN single point, 2 runs (12 atoms): 16 s (30 k-points) and 22 s (128 k-points) on 4 vCPUs (Intel Xeon).", "r²SCAN single point with band energies (12 atoms, 80 k-points, bands at 97 k-points): 9 s on 16 vCPUs (AMD EPYC).", "r²SCAN single point with band energies (12 atoms, 80 k-points, bands at 27 k-points): 23 s on 4 vCPUs (Intel Xeon).", "r²SCAN+SOC single point with band energies (12 atoms, 60 k-points, with a search for the band edges over many further k-points): 34 s on 16 vCPUs (Intel Xeon).", "Together these used 16 vCPU-minutes."]}}